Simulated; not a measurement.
{"formula": "ZrNiPt6", "space_group": "C2/m", "property": "magnetocrystalline anisotropy and orbital moments", "method": {"name": "r²SCAN with spin–orbit coupling, in the projected form, by second variation, summed by tetrahedra", "program": "dft", "known_error": "On 20 ferromagnetic metals in our tests, given their measured structures and orders, it had the measured easy direction for 16 and the anisotropy constant within a factor of two for 10, but another order can reverse its sign. r²SCAN has no unique form for spins that can tilt. On 60 random magnets with small cells, in the DFT code but with smearing, older PAW data and coarser k-meshes, the spin–orbit part in its multicollinear form, which we trust less, differed from the projected form's by a median of 21%, and had the other sign for 6. In the projected form, second variation came within 10% of self-consistent runs for 56 of the 58 of those that had both."}, "notes": ["With so heavy an element, second variation can be a third off a self-consistent result.", "The anisotropy is for 0 K, and includes the dipolar energy. We haven't tested the orbital moments against measurements.", "An element's sites are numbered as they come in the structure.", "The remaining notes are on the crystal's structure and ground state.", "r²SCAN can give a metal moments that are too large, or that the real one lacks, and can choose the wrong order."], "values": {"anisotropy_constant_MJ_per_m3": 1.3, "anisotropy_energy_meV_per_magnetic_atom": 1.0, "easy_axis": "[−0.44 0 1]", "hard_axis": "[1 0 0.86]", "direction_is_clear_of_the_k_point_error": true, "spin_magnetisation_T": 0.1, "orbital_moments_μB": {"spins along [−0.44 0 1]": {"Ni": 0.031, "Pt1": 0.006, "Pt2": 0.023}, "spins along b": {"Ni": 0.033, "Pt1": 0.004, "Pt2": 0.019}}}, "structure": {"cell": {"a": 8.878, "b": 3.935, "c": 7.906, "beta": 116.69}, "sites": [["Zr", "2a", 0, 0, 0], ["Ni", "2c", 0, 0, 0.5], ["Pt", "4i", 0.2441, 0, 0.8632], ["Pt", "4i", 0.2553, 0, 0.3825], ["Pt", "4i", 0.4989, 0, 0.2494]], "relaxed_in": "r²SCAN", "starting_structure": "a calculated one from the Alexandria database"}, "ground_state": {"method": "r²SCAN", "program": "dft", "energy_above_hull_meV_per_atom": 87, "magnetic_order": "ferromagnetic"}, "notes_on_the_results": {"notes": ["Spin–orbit coupling is added to the collinear state by second variation. In r²SCAN the spin moments within atomic spheres are Zr −0.04, Ni 1.01, Pt1 0.04, Pt2 0.07 μB.", "The easiest direction is [−0.44 0 1]. Spins along b cost 1.00 meV per magnetic atom more, and along [1 0 0.86], the hardest, 1.10. The barrier between the first two is K = 1.30 MJ/m³, to within about 0.07 from the k-points and how they are summed.", "In meV per magnetic atom, the energy along b less that along [−0.44 0 1] is made of +0.95 from spin–orbit coupling in second variation with smearing, +0.05 from removing the smearing and +0.00 from the dipolar fields between the atoms (without a sample's shape). Half the change in each element's spin–orbit energy is Zr −0.01, Ni −0.25, Pt +0.96. That splits what two elements cause together equally between them, and would add up to the first part if second order were exact.", "Orbital moments are means over a site's atoms, projected on orthogonalised (Löwdin) atomic orbitals, in second variation, and positive where parallel to the atom's spin.", "The anisotropy field 2|K|/M would be 33.3 T and the hardness 13.06, but no field, magnetic hardness or energy product is given as a value where μ₀M is under 0.2 T.", "The dipolar part is summed over the spin density of the run without spin–orbit coupling. It leaves out each atom's field on itself, taking an atom to be all the points that lie nearest to it.", "In its projected form, r²SCAN sees the spin density only along the direction that is being tested, so a tilt of the spins away from that direction has no exchange field.", "The finest k-mesh has 10,125 points. The directions' energies are summed on it by tetrahedra, which have no smearing but converge more slowly with the k-mesh. The density, the spin and orbital moments and the elements' shares have a Gaussian smearing of 0.1 eV. The PAW data and the cutoff, of 627 eV, are the defaults of the DFT code."]}, "run_times": {"this_property": ["r²SCAN single point (8 atoms, 375 k-points, spin-polarised): 68 s on 8 vCPUs (Intel Xeon).", "NumPy and SciPy, dipolar sum over the spin density: 4 s on 8 vCPUs (Intel Xeon).", "r²SCAN single point with force-theorem magnetic anisotropy, continued from the converged state, 2 runs (8 atoms, 375 k-points, spin-polarised): 6.0 min (3,000-point k-mesh for the non-self-consistent bands) and 16 min (10,125-point k-mesh for the non-self-consistent bands) on 8 vCPUs (Intel Xeon).", "Together these used 3.0 vCPU-hours."]}}